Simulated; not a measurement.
{"material": "amorphous Sn₇₆Ga₂₄ oxide", "family": "amorphous oxide semiconductors", "design": {"base": "Sn", "second": "Ga", "second_percent": 24, "third": null, "third_percent": 0, "fourth": null, "fourth_percent": 0}, "nominal_atomic_percent": {"Ga": 8.33, "O": 65.28, "Sn": 26.39}, "method": "One cell of this glass, which learned potentials quenched from the melt and DFT then relaxed. One cell's values scatter about the glass's. Springs kept the hot anions from pairing. So fast a quench leaves more disorder than a real glass has, and the composition may really crystallise or unmix. VASP then calculated the cells in r²SCAN+rVV10 at one k-point, without spin. A cell counts as relaxed if no force is over 0.15 eV/Å. A learned potential proposes how the ions follow a strain or a field, and directions in which it slides are pinned. That can leave one cell's modulus a fifth too high. The moduli are Voigt's averages, an upper bound. Neighbours are counted within 1.32 times the cation's usual distance to its three nearest anions, and their means are over the cations. The mean bond length averages each kind of bond's median. The formation energy is from the elements' crystals and molecules, whose runs had their own cutoff and k-meshes, with no correction. The electrons' responses are plain r²SCAN's. The spectrum is of independent electrons on a finer mesh, with the empty bands raised by HSE06's shift. Tauc's line is fitted where α is 30,000 to 200,000 per cm, and no gap is given where it ends well below the cells' lowest transitions. The index is at 633 nm, from ε∞ in a finite field, with that spectrum's dispersion.", "check_against_measurements": {"summary": "Against measurements on dense films and bulk glasses of oxides and oxynitrides, this method's mean error, and its root-mean-square error in a change, were: density 1% low and 5% (45 cases); Young's modulus 18% low and 21% (29 cases); index 1% high and 3% (34 cases); dielectric constant κ 3% low and 37% (76 cases); Tauc gap 13% low and 23% (31 cases, and 1 with no value). Over amorphous materials of all sorts, they were 1% high and 2% for 50 bond lengths, and 1% high and 13% for 53 coordination numbers. No formation energy or thermal conductivity was compared.", "properties": {"density": {"bar": "met", "least_change_taken_as_resolved": "12%"}, "Young's modulus": {"bar": "missed, with an error in a change of 21% (23% among films), against a bar of 11% and 64% for predicting no change", "least_change_taken_as_resolved": "26%"}, "refractive index": {"bar": "missed, with an error in a change of 4.1% among films, against a bar of 3.5% and 19% for predicting no change", "least_change_taken_as_resolved": "7%"}, "dielectric constant κ": {"bar": "missed, with an error in a change of 37% (45% among films), against a bar of 15% and 90% for predicting no change", "least_change_taken_as_resolved": "57%"}, "mean bond length": {"bar": "missed, with an error in a change of 2.7% among films, against a bar of 2% and 22% for predicting no change", "least_change_taken_as_resolved": "4%"}, "mean coordination number": {"bar": "missed, with an error in a change of 13% (15% among films), against a bar of 10% and 69% for predicting no change", "least_change_taken_as_resolved": "17%"}}}, "atoms_in_the_cell": {"Ga": 8, "O": 64, "Sn": 26}, "density_g_per_cm3": 6.506, "youngs_modulus_gpa": 155.192, "mean_coordination": 5.794, "mean_bond_length_angstrom": 2.046, "formation_energy_ev_per_atom": -1.795, "bulk_modulus_gpa": 130.753, "shear_modulus_gpa": 59.589, "failures": [], "structure_from_the_learned_potential": {"cubic_cell_side_angstrom": 10.6, "positions_angstrom": {"Ga": [[2.385, 3.753, 8.351], [9.322, 4.282, 5.386], [4.377, 10.243, 2.115], [2.544, 8.473, 4.938], [5.439, 8.086, 3.694], [9.541, 2.252, 3.63], [1.528, 0.541, 3.723], [3.123, 7.157, 2.291]], "O": [[8.624, 8.679, 3.067], [4.184, 7.22, 0.341], [7.314, 3.945, 5.062], [7.964, 6.652, 8.863], [3.765, 10.15, 0.36], [8.89, 5.308, 6.845], [7.424, 1.182, 6.378], [0.296, 6.219, 9.047], [5.502, 1.174, 2.397], [4.708, 8.078, 7.817], [9.147, 8.211, 10.503], [9.89, 4.094, 3.491], [0.692, 3.23, 8.338], [4.997, 3.343, 4.051], [0.607, 4.957, 5.711], [6.808, 6.921, 4.313], [4.908, 1.171, 5.886], [3.674, 5.355, 5.162], [5.667, 5.177, 9.585], [1.117, 9.501, 4.387], [6.11, 3.164, 8.106], [0.71, 10.316, 9.803], [3.051, 0.88, 2.763], [5.867, 8.945, 2.063], [2.43, 8.138, 9.386], [3.31, 9.943, 5.903], [1.909, 1.867, 4.979], [0.631, 9.356, 1.755], [6.518, 8.739, 10.056], [10.053, 6.598, 1.978], [3.651, 2.18, 0.559], [5.335, 3.923, 1.302], [9.045, 2.131, 0.784], [1.781, 7.747, 6.615], [9.771, 7.335, 5.059], [2.599, 5.616, 7.882], [3.048, 4.407, 10.008], [8.436, 4.396, 9.726], [3.449, 2.135, 8.73], [3.059, 3.231, 6.687], [8.877, 2.288, 8.232], [1.74, 7.012, 3.643], [10.571, 4.565, 0.484], [4.8, 6.275, 2.79], [5.783, 5.587, 6.731], [7.467, 6.464, 1.16], [4.345, 7.793, 5.293], [8.518, 10.524, 8.498], [2.026, 6.141, 1.239], [3.614, 8.789, 3.081], [0.867, 0.414, 7.102], [9.253, 10.207, 5.298], [2.264, 3.903, 3.024], [2.956, 10.365, 8.406], [6.316, 1.784, 10.269], [5.564, 10.495, 8.264], [0.043, 1.13, 2.812], [9.726, 2.453, 5.461], [10.008, 8.378, 7.713], [8.268, 10.425, 1.055], [7.764, 1.863, 3.342], [6.258, 9.583, 4.633], [7.159, 8.565, 6.846], [0.891, 1.909, 0.306]], "Sn": [[10.292, 0.284, 0.921], [3.963, 6.525, 6.829], [4.509, 8.92, 9.59], [2.449, 0.91, 10.081], [10.6, 6.586, 6.877], [9.286, 6.148, 10.478], [1.225, 9.245, 8.136], [2.925, 1.165, 6.699], [10.0, 3.053, 9.8], [9.51, 0.892, 6.772], [7.204, 4.954, 8.128], [8.093, 8.605, 8.661], [2.21, 3.934, 5.067], [4.865, 3.274, 9.886], [8.112, 8.602, 5.061], [7.643, 8.523, 1.268], [6.415, 2.056, 4.904], [5.604, 5.894, 0.879], [5.31, 9.647, 6.427], [7.004, 1.339, 8.379], [3.976, 2.698, 2.414], [5.749, 5.232, 4.673], [0.007, 8.157, 3.224], [7.236, 1.5, 1.409], [0.65, 5.037, 2.291], [2.212, 6.243, 9.847]]}}, "structure_relaxed_by_dft": {"cubic_cell_side_angstrom": 10.601, "positions_angstrom": {"Ga": [[2.38, 3.746, 8.346], [9.317, 4.288, 5.379], [4.383, 10.242, 2.122], [2.552, 8.467, 4.925], [5.451, 8.09, 3.704], [9.541, 2.249, 3.621], [1.519, 0.533, 3.715], [3.143, 7.154, 2.274]], "O": [[8.629, 8.688, 3.065], [4.195, 7.233, 0.378], [7.303, 3.954, 5.066], [7.961, 6.659, 8.865], [3.767, 10.147, 0.361], [8.884, 5.312, 6.846], [7.427, 1.191, 6.382], [0.278, 6.228, 9.054], [5.504, 1.177, 2.389], [4.713, 8.07, 7.826], [9.151, 8.217, 10.509], [9.883, 4.101, 3.479], [0.666, 3.279, 8.328], [4.982, 3.341, 4.062], [0.601, 4.966, 5.694], [6.822, 6.92, 4.33], [4.91, 1.183, 5.903], [3.66, 5.363, 5.162], [5.667, 5.179, 9.592], [1.109, 9.498, 4.396], [6.11, 3.167, 8.106], [0.72, 10.281, 9.81], [3.053, 0.877, 2.763], [5.874, 8.951, 2.069], [2.444, 8.118, 9.379], [3.319, 9.942, 5.893], [1.907, 1.869, 4.972], [0.651, 9.355, 1.759], [6.52, 8.738, 10.064], [10.058, 6.6, 1.982], [3.637, 2.189, 0.556], [5.351, 3.913, 1.309], [9.04, 2.157, 0.799], [1.788, 7.741, 6.613], [9.775, 7.339, 5.063], [2.578, 5.613, 7.88], [3.062, 4.416, 10.005], [8.428, 4.404, 9.738], [3.447, 2.13, 8.727], [3.068, 3.23, 6.679], [8.875, 2.296, 8.24], [1.751, 7.009, 3.641], [10.584, 4.567, 0.481], [4.813, 6.258, 2.801], [5.77, 5.583, 6.738], [7.476, 6.464, 1.165], [4.359, 7.787, 5.302], [8.528, 10.529, 8.516], [2.032, 6.127, 1.235], [3.618, 8.785, 3.091], [0.873, 0.425, 7.11], [9.262, 10.214, 5.302], [2.261, 3.9, 3.019], [2.968, 10.355, 8.402], [6.311, 1.777, 10.27], [5.575, 10.492, 8.272], [0.042, 1.129, 2.788], [9.734, 2.458, 5.458], [10.014, 8.378, 7.714], [8.267, 10.437, 1.048], [7.754, 1.871, 3.348], [6.261, 9.602, 4.638], [7.167, 8.578, 6.848], [0.879, 1.896, 0.274]], "Sn": [[10.295, 0.265, 0.908], [3.948, 6.526, 6.837], [4.515, 8.911, 9.599], [2.457, 0.899, 10.08], [10.597, 6.587, 6.875], [9.279, 6.153, 10.487], [1.237, 9.24, 8.127], [2.93, 1.164, 6.686], [9.994, 3.058, 9.804], [9.516, 0.903, 6.773], [7.201, 4.959, 8.132], [8.097, 8.611, 8.666], [2.205, 3.935, 5.066], [4.863, 3.273, 9.885], [8.118, 8.611, 5.062], [7.646, 8.532, 1.269], [6.412, 2.063, 4.911], [5.613, 5.886, 0.885], [5.314, 9.647, 6.435], [7.007, 1.339, 8.381], [3.975, 2.696, 2.415], [5.736, 5.24, 4.679], [0.01, 8.154, 3.228], [7.238, 1.515, 1.41], [0.653, 5.039, 2.291], [2.183, 6.232, 9.847]]}}, "run_times": ["melt and quench on the learned potential PET-MAD-S 1.6 (with VASP's single points, to correct its pressure), 6 runs (98 atoms): 1,861 to 5,890 s each on 16 vCPUs (AMD EPYC).", "r²SCAN+rVV10 relaxation in VASP, 6 runs (98 atoms): 491 to 3,114 s each on 16 vCPUs (AMD EPYC, Intel Xeon).", "r²SCAN response to a field in VASP, 4 runs (98 atoms): 1,209 to 3,885 s each on 16 vCPUs (AMD EPYC, Intel Xeon).", "r²SCAN+rVV10 force constants in VASP, 4 runs (98 atoms): 1,051 to 1,939 s each on 16 vCPUs (AMD EPYC).", "r²SCAN+rVV10 elastic constants in VASP, 6 runs (98 atoms): 1,574 to 3,312 s each on 16 vCPUs (AMD EPYC, Intel Xeon).", "HSE06 levels in VASP, 4 runs (98 atoms): 263 to 392 s each on 16 vCPUs (AMD EPYC, Intel Xeon).", "r²SCAN optical spectrum in VASP, 4 runs (98 atoms): 1,097 to 1,161 s each on 16 vCPUs (AMD EPYC, Intel Xeon)."]}